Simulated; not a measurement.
{"property": "how strain changes a hop's barrier", "host": "bixbyite Sc2O3", "formula": "Sc2O3", "defect": "Fe on a site of Sc paired with a vacancy of Sc", "symbol": "Fe_Sc–v_Sc", "method": "Plane-wave PAW DFT, in a supercell of 160 sites with one k-point away from Γ, Gaussian smearing of 0.01 eV and no symmetry, at 0 K and without vibrations, dispersion or spin–orbit coupling. The starts are the lowest form and the highest saddle of the lowest path for long-range travel that a search with elastic bands had found in r²SCAN, without strain and with an older build. That path keeps the vacancy within 4.8 Å of the guest. r²SCAN relaxed the atoms to 0.005 eV/Å without strain, and to 0.01 at each strain of the series. The saddle, to twice those forces, came from a minimum-mode search that tested its curvature and order once but not its ends, and was mostly followed by relaxations across that mode and our own Newton steps along it. HSE06 and PBEsol each moved the atoms again, without strain. Each method has its own lattice and elastic constants, and its cutoff's middle is 570 eV in r²SCAN, 510 eV in HSE06 and 510 eV in PBEsol. Each relaxed cell was searched for lower electronic states, with an open shell's net spin held. A strained one starts from the unstrained structure and magnetic order, so another form may come lower under strain. Dipoles come from the stress less the perfect supercell's, averaged over the defect's own symmetry. Charged formation energies have Kumagai and Oba's correction, with r²SCAN's static permittivity and its slope in the strain. Their dipoles take the band edge's own slope, in place of the program's estimated offset. A barrier is a plain difference of energies.", "known_error": "This kind missed its check against measurements. The main methods missed five measured migration volumes, all small, by 93% of their mean size on average. Only one was in a host with a gap, germanium, where r²SCAN has the right sign but over twice the size. No saddle's anisotropy was checked. A migration volume can depend on the supercell's size, mostly in oxides and Ge. In r²SCAN a larger supercell changed 13 of 77 migration volumes by over 10% and 0.5 Å³, with a median of 19% among those. Ten of them were among the 32 in oxides, and two among the five in Ge.", "definitions": "Strain and stress are positive in tension. The conventional cell's a lies along x and its b in the plane of x and y, and tensors are listed as xx, yy, zz, yz, xz and xy. The elastic dipole is minus the formation energy's slope in the strain, with the atoms' chemical potentials fixed. The relaxation volume is that energy's slope in the pressure, where 1 Å³ is 6.24 meV/GPa. It's the crystal's change of volume at a fixed number of sites. An atom's listed neighbours are only its nearest, and may leave out bonds that are over about a tenth longer. So these volumes and the series leave out the new site that a vacancy's atom may take elsewhere, which its formation volume and enthalpy would include. A charged defect's values depend on where its electrons go, and have the Fermi level tied to the valence band's top unless they name the conduction band. Where a strain splits either edge, dipoles and slopes take its mean. The barrier is the saddle's energy over the lowest form's, which needn't lie beside it, and leaves out the defect's formation. The migration dipole is the saddle's less the mean over the lowest form's orientations, and a positive migration volume means that pressure raises the barrier. Under biaxial strain the crystal is a film on the named plane with a free face, and under uniaxial stress a bar along the named direction with free sides, both by linear elasticity. Slopes are for the printed orientation under each equivalent plane or direction. The series takes at each sign the one that lowers the energy most, as if the defect could turn, and does so for the form and the saddle separately, so it gives the easiest copy of this hop, which needn't be enough for long-range travel. The barrier's slopes hold only while a strain splits the lowest form's orientations by less than kT.", "notes": ["Another saddle on the path lay within 0.15 eV of this one, and could become the highest under strain.", "Another form lay within 0.15 eV of the lowest, and could fall below it under strain.", "This charge needn't be the stable one at a given Fermi level.", "All the methods share a supercell and k-point that needn't have the host's symmetry. Where an unpaired electron has nearly equal orbitals to choose from, that can pick one or turn the dipole."], "host_crystal": {"space_group": "Ia-3", "a_b_c_Å": {"r²SCAN": [9.834, 9.834, 9.834], "HSE06": [9.825, 9.825, 9.825], "PBEsol": [9.788, 9.788, 9.788]}, "volume_per_atom_Å3": {"r²SCAN": 11.89, "HSE06": 11.85, "PBEsol": 11.72}, "bulk_modulus_GPa": {"r²SCAN": 182, "HSE06": 182, "PBEsol": 179}, "elastic_constants_in_r²SCAN_GPa": {"C11": 288, "C12": 129, "C44": 93}, "band_gap_eV": {"r²SCAN": 4.44, "HSE06": 5.71, "PBEsol": 3.86}, "gap_under_pressure_meV_per_GPa": {"r²SCAN": 8.3, "HSE06": 8.1, "PBEsol": 6.1}}, "lowest_form": {"charge": -3, "net_spin_μB": 5, "structure_in_r²SCAN": {"point_group_within_0.04_Å": "1", "in_words": "One Fe has 1 O at 1.88 Å and 5 O at 2.03 to 2.21 Å, and lies on a site of Sc, which in the perfect crystal has 6 neighbours at a mean 2.12 Å. A site of Sc, which in the perfect crystal has 6 neighbours at a mean 2.12 Å, is empty, with 6 O at 2.37 to 2.45 Å from its middle. The host's other largest moves are O by 0.34 Å. The largest moments, in μB, are 4.08 on Fe, 0.23 on O, 0.12 on O and 0.12 on O.", "nearest_atoms_Å": ["Fe 1.23 0.02 1.39", "O 0.41 1.07 0.07", "O 2.28 -0.95 -0.05", "O -0.23 -1.28 2.11", "O 2.74 1.26 2.12", "O 0.08 1.35 2.67", "O 2.41 -1.41 2.60", "O -0.11 1.38 -2.94", "O -2.62 1.55 -0.27", "O 0.17 -1.59 -2.51", "O -2.35 -1.42 0.18", "O -2.80 -1.14 -2.80"]}, "Bader_charges_and_volumes_in_r²SCAN": "Fe +1.83 e and 8.5 Å³; the perfect host's O -1.40 e and 14.1 Å³; the perfect host's Sc +2.10 e and 8.6 Å³", "elastic_dipole_eV": {"r²SCAN": [6.9, 6.6, 7.1, -2.5, 3.2, -2.0], "HSE06": [7.8, 7.5, 8.1, -2.5, 3.2, -1.9], "PBEsol": [6.8, 6.5, 7.1, -2.3, 2.9, -1.9]}, "relaxation_volume_Å3": {"r²SCAN": 6.0, "HSE06": 6.8, "PBEsol": 6.1}, "relaxation_volume_with_the_Fermi_level_at_the_conduction_band_Å3": {"r²SCAN": 2.1, "HSE06": 2.9, "PBEsol": 3.2}}, "saddle": {"charge": -3, "net_spin_μB": 5, "structure_in_r²SCAN": {"point_group_within_0.04_Å": "1", "in_words": "One Fe has 6 O at 1.90 to 2.21 Å, and lies on a site of Sc, which in the perfect crystal has 6 neighbours at a mean 2.12 Å. One Sc lies between the sites, with 3 O at 1.88 to 2.11 Å and 1 O at 2.59 Å. A site of Sc, which in the perfect crystal has 6 neighbours at a mean 2.12 Å, is empty, with 6 O at 2.16 to 2.40 Å from its middle. A site of Sc, which in the perfect crystal has 6 neighbours at a mean 2.12 Å, is empty, with 6 O at 2.10 to 2.34 Å from its middle. The host's other largest moves are O by 0.37 Å. The largest moments, in μB, are 4.08 on Fe, 0.18 on O, 0.16 on O and 0.12 on O.", "nearest_atoms_Å": ["Fe -0.81 -1.23 -1.90", "Sc 0.10 0.67 1.03", "O -0.16 0.13 -0.75", "O 0.27 -2.62 -1.09", "O -1.69 0.11 1.75", "O -1.81 -2.42 -3.26", "O 0.47 -0.27 -3.22", "O 0.49 2.37 2.22", "O -2.27 -2.04 -0.58", "O 0.65 2.68 -0.51", "O 2.52 0.00 1.85", "O 0.38 -2.02 1.87", "O -2.18 0.23 -2.84", "O -2.37 2.91 1.88", "O 2.83 0.39 -1.00", "O -2.28 2.52 -1.07", "O 3.29 -2.55 -0.62"]}, "Bader_charges_and_volumes_in_r²SCAN": "Fe +1.86 e and 8.1 Å³; Sc +2.06 e and 10.1 Å³", "elastic_dipole_eV": {"r²SCAN": [1.8, 2.4, 10.6, 3.7, -0.1, 3.6], "HSE06": [3.1, 3.4, 11.7, 3.4, -0.2, 3.9], "PBEsol": [1.9, 2.6, 10.4, 3.6, -0.2, 3.3]}, "relaxation_volume_Å3": {"r²SCAN": 4.3, "HSE06": 5.3, "PBEsol": 4.4}, "relaxation_volume_with_the_Fermi_level_at_the_conduction_band_Å3": {"r²SCAN": 0.4, "HSE06": 1.4, "PBEsol": 1.5}}, "hop": {"largest_moves_between_its_ends": "Sc by (1.2, -1.5, 0.6) Å", "barrier_eV": {"r²SCAN": 2.36, "HSE06": 2.44, "PBEsol": 2.25}, "migration_dipole_eV": {"r²SCAN": [-5.0, -4.4, 3.8, 3.7, -0.1, 3.6], "HSE06": [-4.7, -4.3, 4.0, 3.4, -0.2, 3.9], "PBEsol": [-4.9, -4.1, 3.6, 3.6, -0.2, 3.3]}, "migration_volume_Å3": {"r²SCAN": -1.6, "HSE06": -1.5, "PBEsol": -1.6}, "slopes_of_the_barrier": {"meV_per_%_of_biaxial_strain": {"(0 0 1)": {"r²SCAN": 128, "HSE06": 125, "PBEsol": 123}, "(0 1 0)": {"r²SCAN": -27, "HSE06": -31, "PBEsol": -25}, "(1 0 0)": {"r²SCAN": -39, "HSE06": -37, "PBEsol": -40}}, "meV_per_%_of_strain_under_uniaxial_stress": {"[1 1 0]": {"r²SCAN": 4, "HSE06": -1, "PBEsol": 6}, "[1 -1 0]": {"r²SCAN": 94, "HSE06": 96, "PBEsol": 87}, "[1 0 -1]": {"r²SCAN": -11, "HSE06": -15, "PBEsol": -12}, "[1 0 1]": {"r²SCAN": -9, "HSE06": -9, "PBEsol": -7}, "[0 1 -1]": {"r²SCAN": 30, "HSE06": 27, "PBEsol": 29}, "[0 1 1]": {"r²SCAN": -60, "HSE06": -56, "PBEsol": -59}}}, "classical_rates_with_an_assumed_prefactor_of_1e13_per_s": {"at_400_°C": {"log10_of_hops_per_s": {"r²SCAN": -4.7, "HSE06": -5.2, "PBEsol": -3.8}, "factor_at_1_GPa_of_pressure": {"r²SCAN": 1.2, "HSE06": 1.2, "PBEsol": 1.2}, "range_of_the_methods_in_decades": 1.4}}}, "agreement_of_the_methods": "Each of the defect's volumes and slopes has 3 methods. Of the 13 that aren't close to zero, they agree on every sign, and their range is a median 12% of the largest size.", "series_in_r²SCAN": {"hydrostatic_pressure": {"volume_change_%": [-1.5, 0.0, 1.5], "pressure_GPa": [2.83, 0.0, -2.64], "lowest_form": {"mean_distance_from_Fe_to_its_4_nearest_O_Å": [2.007, 2.019, 2.031], "mean_distance_from_an_empty_site_of_Sc_to_its_neighbours_Å": [2.366, 2.393, 2.421]}, "saddle": {"mean_distance_from_Fe_to_its_4_nearest_O_Å": [1.986, 1.996, 2.004], "mean_distance_from_an_empty_site_of_Sc_to_its_neighbours_less_any_that_has_left_its_site_Å": [2.244, 2.263, 2.283]}, "barrier_eV": [2.327, 2.358, 2.382]}, "biaxial_strain_on_(0 0 1)_unless_another_is_named": {"strain_%": [-2.0, -1.0, 0.0, 1.0, 2.0], "stress_GPa": [-6.42, -3.11, 0.0, 2.92, 5.64], "volume_change_per_unit_strain": 1.1, "lowest_form": {"plane": ["(0 0 1)", "(0 0 1)", null, "(0 1 0)", "(0 1 0)"], "mean_distance_from_Fe_to_its_4_nearest_O_Å": [2.007, 2.013, 2.019, 2.028, 2.038], "mean_distance_from_an_empty_site_of_Sc_to_its_neighbours_Å": [2.355, 2.374, 2.393, 2.415, 2.437]}, "saddle": {"plane": ["(0 0 1)", "(0 0 1)", null, "(1 0 0)", "(1 0 0)"], "mean_distance_from_Fe_to_its_4_nearest_O_Å": [1.971, 1.983, 1.996, 2.002, 2.007], "mean_distance_from_an_empty_site_of_Sc_to_its_neighbours_less_any_that_has_left_its_site_Å": [2.234, 2.248, 2.263, 2.275, 2.29]}, "barrier_eV": [2.092, 2.229, 2.358, 2.311, 2.235]}, "uniaxial_stress_along_[1 1 0]_unless_another_is_named": {"strain_%": [-1.0, 0.0, 1.0], "stress_GPa": [-2.34, 0.0, 2.25], "volume_change_per_unit_strain": 0.42, "lowest_form": {"direction": ["[1 0 -1]", null, "[1 0 1]"], "mean_distance_from_Fe_to_its_4_nearest_O_Å": [2.014, 2.019, 2.021], "mean_distance_from_an_empty_site_of_Sc_to_its_neighbours_Å": [2.387, 2.393, 2.403]}, "saddle": {"direction": ["[1 -1 0]", null, "[0 1 1]"], "mean_distance_from_Fe_to_its_4_nearest_O_Å": [1.995, 1.996, 2.001], "mean_distance_from_an_empty_site_of_Sc_to_its_neighbours_less_any_that_has_left_its_site_Å": [2.258, 2.263, 2.265]}, "barrier_eV": [2.304, 2.358, 2.337]}}, "run_times": ["r²SCAN relaxation and search for lower states of the perfect supercell, in the DFT code (160 atoms): 311 s on 8 vCPUs (AMD EPYC).", "r²SCAN relaxation and search for lower states, in the DFT code (159 atoms): 507 s on 8 vCPUs (AMD EPYC 9755).", "r²SCAN relaxations and searches for lower states under strain of the perfect supercell, in the DFT code, 8 runs (160 atoms): 551 to 1,122 s each on 8 vCPUs (AMD EPYC).", "r²SCAN relaxations and searches for lower states under strain, in the DFT code (159 atoms): 2,984 s on 8 vCPUs (AMD EPYC 9755).", "r²SCAN saddle search and search for lower states, in the DFT code (159 atoms): 2,289 s on 8 vCPUs (AMD EPYC 9755).", "r²SCAN saddle searches and searches for lower states under strain, in the DFT code (159 atoms): 4,845 s on 8 vCPUs (AMD EPYC 9755).", "HSE06 relaxation and search for lower states of the perfect supercell, in the DFT code (160 atoms): 33 s on one H200.", "HSE06 relaxation and search for lower states, in the DFT code (159 atoms): 31 s on one H100.", "HSE06 saddle search and search for lower states, in the DFT code (159 atoms): 41 s on one H100.", "PBEsol relaxation and search for lower states of the perfect supercell, in the DFT code (160 atoms): 114 s on 8 vCPUs (AMD EPYC).", "PBEsol relaxation and search for lower states, in the DFT code (159 atoms): 244 s on 8 vCPUs (AMD EPYC 9755).", "PBEsol saddle search and search for lower states, in the DFT code (159 atoms): 248 s on 8 vCPUs (AMD EPYC 9755)."]}